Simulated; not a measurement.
{"formula": "HfSnS4", "space_group": "P2/m", "property": "phonon spectrum", "method": {"name": "harmonic phonons by finite displacements in r²SCAN+rVV10", "program": "The DFT code for the forces and phonopy 4.13 for the interpolation, with our own scripts for the force constants and sums", "known_error": "In our tests of r²SCAN on insulators without moments, the highest optical frequency at Γ, without any longitudinal shift, was typically 1.3% from the measured one (91 crystals) and the entropy at 298 K 1.2% (62), with nine in ten within about 6 and 4%, but one soft polar mode was 30% too low."}, "notes": ["The force constants are from frozen waves at 8 distinct wavevectors, on a superlattice that is at least 7 Å across.", "The LO–TO splitting is from Born charges and ε∞ found by perturbation theory with r²SCAN.", "The optical frequencies at Γ are without the shift of the longitudinal modes.", "The sums over the modes are given whether or not the crystal survives to each temperature, and leave out anharmonicity and thermal expansion.", "An instability between the calculated wavevectors could be missed, as could a weak one to a uniform strain.", "The Debye temperature is that of a Debye spectrum with the same mean frequency, and can lie far from the usual one, which rests on the sound waves.", "The dispersion's lines are in the reciprocal axes of the conventional cell, and run from Γ up to the wave that doubles the primitive cell. A point with * is interpolated, which is least sure for the lowest branches, and can make a real mode imaginary. At ζ = 0 the longitudinal modes have their shift for that direction. On a superlattice under 10 Å across, a low mode with * can be off by half or more, as one was in our test of HfVGe.", "Wavevectors q are in the reciprocal axes of the conventional cell.", "The values leave out spin–orbit coupling."], "caution": "Some of these results are doubtful; see the notes after them.", "structure": {"cell": {"a": 6.377, "b": 3.636, "c": 5.933, "beta": 91.24}, "sites": [["Hf", "1a", 0, 0, 0], ["Sn", "1e", 0.5, 0.5, 0], ["S", "2m", 0.3311, 0, 0.7555], ["S", "2n", 0.1645, 0.5, 0.2454]], "relaxed_in": "r²SCAN+rVV10", "starting_structure": "a calculated one from the Alexandria database"}, "values": {"has_imaginary_modes": false, "highest_frequency_cm-1": 346, "optical_frequencies_at_gamma_cm-1": [48, 61, 123, 161, 174, 204, 211, 244, 252, 266, 271, 305, 306, 329, 334], "highest_longitudinal_frequency_at_gamma_cm-1": 342, "frequencies_at_zone_boundary_cm-1": {"q = (0, 0, 1/2)": [23, 24, 42, 50, 60, 120, 167, 177, 206, 208, 241, 252, 267, 268, 302, 303, 333, 346], "q = (1/2, 0, 0)": [30, 45, 51, 73, 95, 116, 152, 206, 230, 238, 240, 260, 262, 299, 303, 318, 321, 330], "q = (1/2, 0, 1/2)": [36, 47, 56, 74, 94, 110, 163, 200, 221, 238, 241, 258, 265, 292, 294, 308, 319, 334], "q = (0, 1/2, 0)": [45, 66, 70, 109, 131, 156, 201, 204, 214, 246, 276, 276, 277, 293, 296, 298, 314, 332], "q = (0, 1/2, 1/2)": [46, 67, 71, 112, 129, 154, 196, 207, 221, 245, 266, 271, 281, 296, 298, 305, 311, 333], "q = (1/2, 1/2, 1/2)": [51, 52, 67, 84, 134, 150, 185, 195, 227, 251, 270, 272, 272, 278, 297, 311, 313, 340], "q = (1/2, 1/2, 0)": [51, 55, 68, 84, 137, 152, 177, 199, 222, 256, 270, 273, 278, 280, 295, 306, 315, 338]}, "dispersion_cm-1": {"(ζ, 0, 0)": {"ζ = 0": [0, 0, 0, 49, 61, 125, 174, 204, 211, 244, 252, 257, 271, 304, 305, 309, 329, 334], "ζ = 1/8*": [6, 18, 32, 50, 62, 125, 171, 205, 213, 242, 254, 254, 271, 302, 307, 310, 327, 333], "ζ = 1/4*": [15, 33, 52, 61, 65, 123, 163, 205, 220, 240, 248, 257, 269, 300, 307, 313, 324, 332], "ζ = 3/8*": [25, 42, 52, 70, 84, 119, 155, 206, 227, 238, 242, 259, 265, 299, 305, 316, 322, 330], "ζ = 1/2": [30, 45, 51, 73, 95, 116, 152, 206, 230, 238, 240, 260, 262, 299, 303, 318, 321, 330]}, "(0, ζ, 0)": {"ζ = 0": [0, 0, 0, 48, 69, 123, 161, 204, 211, 235, 252, 266, 271, 305, 306, 314, 329, 334], "ζ = 1/8*": [26, 33, 42, 65, 86, 120, 162, 209, 217, 242, 253, 265, 273, 304, 304, 317, 322, 328], "ζ = 1/4*": [34, 47, 58, 109, 115, 120, 172, 207, 234, 251, 257, 267, 276, 298, 305, 307, 316, 322], "ζ = 3/8*": [40, 59, 70, 110, 126, 148, 188, 205, 226, 249, 270, 275, 276, 292, 297, 302, 314, 328], "ζ = 1/2": [45, 66, 70, 109, 131, 156, 201, 204, 214, 246, 276, 276, 277, 293, 296, 298, 314, 332]}, "(0, 0, ζ)": {"ζ = 0": [0, 0, 0, 48, 61, 123, 161, 174, 204, 211, 244, 252, 266, 271, 305, 309, 334, 342], "ζ = 1/8*": [9, 9, 17, 48, 61, 123, 162, 174, 205, 210, 243, 252, 266, 271, 304, 309, 333, 343], "ζ = 1/4*": [16, 17, 31, 48, 61, 122, 164, 175, 206, 209, 242, 252, 265, 271, 303, 306, 333, 345], "ζ = 3/8*": [21, 22, 40, 49, 60, 120, 166, 177, 206, 208, 241, 252, 265, 270, 302, 304, 333, 346], "ζ = 1/2": [23, 24, 42, 50, 60, 120, 167, 177, 206, 208, 241, 252, 267, 268, 302, 303, 333, 346]}}, "density_of_states": {"bin_width_cm-1": 20, "percent_of_modes": [0, 4, 8, 6, 4, 4, 5, 2, 2, 5, 6, 6, 8, 10, 11, 13, 6, 0]}, "mean_frequency_cm-1": 204, "mean_frequency_by_element_cm-1": {"Hf": 97, "Sn": 129, "S": 249}, "debye_temperature_of_the_mean_frequency_K": 391, "widest_gap_cm-1": 0, "zero_point_energy_meV_per_atom": 37.9, "vibrational_free_energy_meV_per_atom": {"50 K": 37, "100 K": 33, "200 K": 16, "298 K": -12, "600 K": -138, "1000 K": -364}, "vibrational_entropy_J_per_K_mol_atoms": {"50 K": 4.3, "100 K": 10.7, "200 K": 22.5, "298 K": 31.2, "600 K": 47.7, "1000 K": 60.3}, "isochoric_heat_capacity_J_per_K_mol_atoms": {"50 K": 6.2, "100 K": 13.1, "200 K": 20.4, "298 K": 22.7, "600 K": 24.3, "1000 K": 24.7}, "isochoric_specific_heat_at_298_K_J_per_g_K": 0.32, "mean_on_site_force_constant_N_per_m": {"Hf": 158, "Sn": 171, "S": 126}, "rms_displacement_along_one_axis_at_298_K_Å": {"Hf": 0.115, "Sn": 0.116, "S": 0.102}, "rms_displacement_along_one_axis_at_0_K_Å": {"Hf": 0.038, "Sn": 0.042, "S": 0.051}, "rms_displacement_by_axis_at_298_K_Å": {"Hf": {"a": 0.095, "b": 0.089, "c": 0.151}, "Sn": {"a": 0.095, "b": 0.081, "c": 0.157}, "S": {"a": 0.101, "b": 0.094, "c": 0.111}}}, "ground_state": {"method": "r²SCAN+rVV10", "program": "dft", "energy_above_hull_meV_per_atom": 60, "magnetic_order": "none"}, "notes_on_the_results": {"notes": ["The zone's boundary is listed only where a wave doubles the cell. The softest mode there has 43% of its kinetic energy on Hf, 30% on Sn and 27% on S, and moves the atoms mostly along a.", "The spectrum has no gap wider than 6 cm⁻¹.", "The displacements are rough, since they rest on long waves that slide layers, chains or molecules past one another.", "The remaining notes are on the crystal's structure and ground state.", "In r²SCAN+rVV10, a gap as narrow as this crystal's is often half the real one, or less."]}, "run_times": {"this_property": ["r²SCAN+rVV10 single point (6 atoms, 384 k-points): 20 s on 4 vCPUs (AMD EPYC).", "r²SCAN+rVV10 single point, 58 runs: from 9 s (6 atoms, 384 k-points) to 25 s (12 atoms, 192 k-points) on 16 vCPUs (AMD EPYC), summing to 15 min.", "r²SCAN DFPT permittivity and Born charges with their ground state (6 atoms, 168 k-points, further k-points of its own for the field's response): 31 s on 16 vCPUs (AMD EPYC).", "phonopy, phonon spectrum and thermal properties from given force constants (6 atoms): 3 s on 4 vCPUs (AMD EPYC).", "phonopy, phonon density of states from given force constants (6 atoms): 2 s on 4 vCPUs (AMD EPYC).", "phonopy, phonon dispersion from given force constants (6 atoms): 1 s on 4 vCPUs (AMD EPYC).", "Together these used 4.1 vCPU-hours."]}}